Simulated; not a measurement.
{"formula": "NbC", "space_group": "Fm-3m", "property": "sound speeds, the Debye temperature, and rough estimates of the thermal conductivity", "method": {"name": "Christoffel's equation for sound, starting from the crystal as relaxed in LAK", "program": "VASP 6.6.1", "run_in": "LAK", "by_quantity": ["Debye temperature, longitudinal speed of sound, transverse speed of sound: LAK, from the elastic constants"], "in_general": "The elastic constants, from strained cells in the ground state's own method, give the speeds and the Debye temperature. Cahill's model gives the conductivity of a glass, and Slack's formula a rough one for the crystal, with no scattering calculated and the anharmonicity guessed from Poisson's ratio. In our test on 51 measured crystals, with r²SCAN's elastic constants, Slack's was typically off by a factor of 2.6, either way. The ground state's own program gives the stresses. Our own scripts fit the elastic constants to them, and apply the published formulas."}, "values": {"longitudinal_sound_speed_of_a_polycrystal_in_km/s": 8.76, "shear_sound_speed_of_a_polycrystal_in_km/s": 5.27, "Debye_mean_of_the_sound_speeds_in_km/s": 5.81, "highest_sound_speed_in_any_direction_in_km/s": 9.27, "lowest_sound_speed_in_any_direction_in_km/s": 4.89, "acoustic_impedance_of_a_polycrystal_in_MRayl": 66.5, "Debye_temperature_from_the_elastic_constants_in_K": 767, "least_lattice_thermal_conductivity_at_300_K_by_Cahill's_model_in_W/(m_K)": 1.5, "lattice_thermal_conductivity_at_300_K_by_Slack's_formula_in_W/(m_K)": null}, "structure": {"cell": {"a": 4.51}, "sites": [["Nb", "4a", 0, 0, 0], ["C", "4b", 0.5, 0.5, 0.5]], "relaxed_in": "LAK", "starting_structure": "a measured one from the Crystallography Open Database"}, "notes_on_the_results": {"notes": ["Sound, from the elastic constants by VASP's LAK: in a polycrystal 8.76 km/s lengthwise and 5.27 in shear, from a bulk modulus of 301 GPa, a shear modulus of 211 GPa and a density of 7.60 g/cm³. Its acoustic impedance is 66.5 MRayl.", "The three waves' speeds in km/s are 9.27, 4.89 and 4.89 along a. Over all directions they range from 4.89 to 9.27.", "Debye temperature: 767 K, from a mean speed of 5.81 km/s, which is over the single crystal's directions and weights the slowest waves most.", "Cahill's model gives 1.50 W/(m K) at 300 K for the conductivity that its lattice would have as a glass, which is roughly the least that it could have.", "In LAK it is a metal, whose electrons carry and scatter heat, so Slack's estimate is left out."]}, "run_times": {"this_calculation": ["The learned potential PET-OMat, finite-difference Hessian to precondition DFT's relaxation, 2 runs (2 atoms): 1 s each on 4 vCPUs (AMD EPYC).", "VASP, LAK relaxation in a fixed cell for the elastic constants, 2 runs (2 atoms, 26×26×26 k-mesh, 1 step): 2.5 to 2.9 min each on 16 vCPUs (Intel Xeon).", "Together these used 86 vCPU-minutes."]}}